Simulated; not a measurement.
{"formula": "TiPd2Zn2In", "space_group": "P-3m1", "property": "plasma frequency and Fermi velocity", "method": {"name": "r²SCAN", "program": "The DFT code and BoltzTraP2 26.3.1", "known_error": "In our tests on 28 metals, its plasma frequencies missed the measured ones by 13% in the median and were mostly too high, most of all in the magnets Fe and FeSn, at 1.7 and 2.6 times the measured."}, "notes": ["BoltzTraP2 interpolated the bands from 2134 irreducible k-points. The sums over the Fermi surface are at 300 K, without spin–orbit coupling, averaged over magnetic domains. The plasma frequency is Drude's, unscreened. All electrons are taken to have one mean free path λ, which isn't calculated. Correlations that make electrons heavier are left out.", "These are the figures of the magnetic order that is given, and can change much with that order."], "caution": "The crystal's structure or ground state is in some doubt; see the notes after the results.", "structure": {"cell": {"a": 4.394, "c": 5.685}, "sites": [["Ti", "1a", 0, 0, 0], ["Pd", "2d", "1/3", "2/3", 0.2614], ["Zn", "2d", "1/3", "2/3", 0.7936], ["In", "1b", 0, 0, 0.5]], "relaxed_in": "r²SCAN", "starting_structure": "a calculated one from the Alexandria database"}, "values": {"plasma_frequency_eV": 3.34, "rms_fermi_velocity_1e5_m_per_s": 3.13, "resistivity_times_mean_free_path_1e-16_ohm_m2": 15.3, "lowest_plasma_frequency_eV": 2.91, "highest_plasma_frequency_eV": 3.53, "resistivity_times_mean_free_path_along_best_axis_1e-16_ohm_m2": 14.0, "resistivity_times_mean_free_path_along_worst_axis_1e-16_ohm_m2": 18.5}, "ground_state": {"method": "r²SCAN", "program": "dft", "energy_above_hull_meV_per_atom": 79, "magnetic_order": "antiferromagnetic", "kind_of_order_is_decided_in_this_method": false}, "notes_on_the_results": {"notes": ["The plasma frequency is 3.53 eV in the ab plane and 2.91 along c, with a root mean square of 3.34. On their own k-mesh, these sums have 0.69 states per eV and atom at the Fermi level.", "The resistivity times λ is 14.0 × 10⁻¹⁶ Ω m² in the ab plane and 18.5 along c, with a harmonic mean of 15.3.", "The remaining notes are on the crystal's structure and ground state.", "The magnetic order is undecided, since the lowest states are too close to rank with confidence. Only some starts reach its moments, and DFT often gives such a metal moments that the real one lacks, so this one's may not be real."]}, "run_times": {"this_property": ["r²SCAN single point with band energies, 11 runs (12 atoms, 486 k-points, spin-polarised): from 33 s (bands at 110 k-points) to 69 s (bands at 534 k-points) on 16 vCPUs (AMD EPYC), summing to 10 min.", "BoltzTraP2, band interpolation and Boltzmann transport, 4 runs (12 atoms, 18 bands): from 5 s (110 irreducible k-points) to 33 s (2,134 irreducible k-points) on 4 vCPUs (AMD EPYC), summing to 56 s.", "Together these used 2.7 vCPU-hours."]}}